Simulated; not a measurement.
{"formula": "Ir2WAl", "space_group": "P4/mmm", "property": "Mössbauer parameters", "of": {"nucleus": "193Ir"}, "method": {"name": "r²SCAN", "program": "dft", "known_error": "These runs use's own PAW data, which differ from the ground state's."}, "notes": ["Spin–orbit coupling is left out, which can move the gradients at and beside Ir and W. In our tests it moved some heavy elements' by next to nothing, and Bi's in Bi₂Se₃ by over half.", "The line was fitted to shifts from −2.26 to +0.26 mm/s, so one outside that range may be further off."], "values": {"sites": {"Ir": {"isomer_shift_mm_per_s": 0.36, "quadrupole_splitting_mm_per_s": 1.64, "Vzz_1e21_V_per_m2": 10.6, "asymmetry": 0, "Vzz_axis": "along c"}}}, "structure": {"cell": {"a": 2.838, "c": 7.02}, "sites": [["Ir", "2g", 0, 0, 0.2681], ["W", "1c", 0.5, 0.5, 0], ["Al", "1d", 0.5, 0.5, 0.5]], "relaxed_in": "r²SCAN", "starting_structure": "a calculated one from the Alexandria database"}, "ground_state": {"method": "r²SCAN", "program": "dft", "energy_above_hull_meV_per_atom": 5, "magnetic_order": "none"}, "notes_on_the_results": {"notes": ["The parameters are for atoms at rest. Velocities are for the γ ray of 73 keV. The splitting has the sign of eQVzz, for the ground level's tabulated quadrupole moment Q of +751 mb (Stone, IAEA, INDC(NDS)-0833, 2021).", "By Löwdin's projections in the DFT code, Ir's d orbitals hold 8.03 electrons, and dxy + dx²−y² − (dxz + dyz)/2 − dz² is −0.02, with z along the axis of Vzz. These counts move charge from anions to cations, so they compare only between sites with like neighbours, and to about 0.03 electron. A positive imbalance makes Vzz more positive, but uneven p orbitals, which aren't counted, often outweigh it.", "The isomer shift is against Ir metal, from the density at the nucleus by a straight line that is fitted to the measured shifts of 7 sites. So few sites make the known error itself unsure, and five of them are complex ions, which we calculated in salts of our own choice."]}, "run_times": {"this_property": ["r²SCAN single point with electric field gradients (4 atoms, 17,248 k-points): 65 s on 4 vCPUs (Intel Xeon).", "r²SCAN single point with electric field gradients on a coarser k-mesh as a check (4 atoms, 7,056 k-points): 40 s on 4 vCPUs (Intel Xeon).", "r²SCAN single point (4 atoms, 3,888 k-points): 24 s on 4 vCPUs (Intel Xeon).", "Together these used 8.6 vCPU-minutes."]}}